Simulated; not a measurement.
{"property": "XPS core-level shifts at a defect", "host": "β-Ga₂O₃", "formula": "Ga2O3", "space_group": "C2/m", "defect": "Mg on a site of Ga next to a vacancy of O", "symbol": "Mg_Ga–v_O(-1)", "charge": -1, "series": ["Core-level shifts of Mg in β-Ga₂O₃", "Core-level shifts of the host's atoms around a guest on a site of Ga next to a vacancy of O in β-Ga₂O₃"], "method": "Every value is calculated by DFT, and not measured, in the plane-wave PAW program VASP 6.6.1. The cell has 170 sites, on a lattice from r²SCAN in our DFT code, with one mean-value k-point, a cutoff of 410 eV, a finer grid for the density than usual and the PAW files Ga_d_GW, Mg_GW and O. The start is the lowest state of this charge in an earlier search of many sites, shapes and spins, in r²SCAN and HSE06. Its relaxation is in the meta-GGA r²SCAN, as a closed shell. That state's bonds, charges and core levels are used to choose at most three atoms, within 5.5 Å of the defect. On that structure, r²SCAN, the screened hybrid HSE06 and the GGA PBEsol give each one's binding energy as the difference of two total energies (ΔSCF), without and with a whole core hole. Its electron leaves the cell, the valence electrons relax, and the atoms and the other core electrons are held. The hole has no spin, and there is no spin–orbit coupling. Such an energy holds a constant of the PAW file, so only its shift is given, from a reference in the same supercell. Our own code aligns each cell with the perfect one by its far atoms' core levels, and takes out the potential of a charged defect's images, as Kumagai and Oba's point charges (Phys. Rev. B 89, 195205) in the crystal's calculated static permittivity. Bader charges are from critic2, with the smooth valence density summed in the whole density's basins, so they can differ from all-electron ones. The warm-ups start from neutral atoms' density, which in a charged cell draws a harmless warning from VASP's mixer (BRMIX).", "definitions": "A positive shift is to a higher binding energy. It's that between two peaks of one sample, with one Fermi level, in the limit of few defects. A defect that moves the Fermi level also moves all the peaks together, which isn't counted. A charged defect's own potential is counted, with no screening by free carriers or by a nearby defect of the other sign. The initial-state part is from the Kohn–Sham core level in the ground state, and the screening part is the rest, which is negative where the electrons screen the hole better than at the reference. The final state is the one that an SCF with a closed shell reached, and there are no satellites, widths or intensities. Few atoms lie beside a dilute defect, so a shift doesn't show that its peak could be seen. A small v is a vacancy.", "lab_check": "This method missed its lab check, whose mark was a mean miss of 25%. On 36 shifts of a host's atom with one or two known bonds changed, r²SCAN's mean miss was 0.63 eV, or 56% of the measured shifts' mean size (59% in HSE06 and 52% in PBEsol). Of the 34 that were measured at 0.3 eV or more, it gave 33 the right sign and 1 almost no shift, but it gave the smaller shift of Si–H in silicon the wrong sign. All are lines of O, C, Si, Ge or As, so no metal's line was checked, and none was measured at a lone defect in a bulk crystal. They are of the same bond at a surface, at an interface or in a film, where its strain, screening and charge differ. Our shift was too large in 13 of the 14 where our defect was charged (mostly O–H), and too small in 15 of the 22 where it was neutral. On 6 shifts between two forms of a guest, mostly in heavily doped or implanted samples, r²SCAN's mean miss was 2.55 eV (89%), with every sign right. Most of that miss is from two shifts in SiO₂ between forms of opposite charge, which it made about 2.5 times too large.", "known_error": "In our tests in r²SCAN, a cell about twice as large moved 35 shifts at 16 charged defects by a mean 0.02 eV (1.5% of their mean size) and at most 0.08, and 12 shifts at 6 neutral ones by a mean 0.04 eV (6%) and at most 0.15, at a deep defect in silicon. A cutoff of 600 eV with harder PAW files for the light elements moved 20 shifts by a mean 0.01 eV (0.7%). Like atoms' core levels in the perfect cells differ by up to 0.04 eV, and mostly by under 0.01, so a shift of under 0.1 eV means little. Searching 61 defects again, with three times the random moves, found a lower state at 7 of their 183 stable charges (4%).", "notes": ["Any electrons in the empty site are counted in its neighbours' Bader charges, and can be shared out unevenly among like atoms, so only their sum is reliable.", "In our test on one pair of gas molecules, the frozen core of this PAW file for Mg made the Mg 2p shift 13% larger than all-electron ΔSCF's in PySCF."], "lines": [{"line": "Mg 2p", "atom": "Mg1", "which": "the defect's own Mg", "neighbours_in_r²SCAN": "5 O at 1.97 to 2.09 Å", "Bader_charge_in_r²SCAN_e": 1.67, "against": "the line of Mg_Ga(-1) in the same crystal", "shift_eV": {"r²SCAN": 0.45, "HSE06": 0.46, "PBEsol": 0.43}, "agreement_between_methods": "The three methods agree on the sign. They span 0.03 eV, or 7% of their mean size.", "parts_in_r²SCAN_eV": {"initial_state": 0.56, "screening": -0.11}, "alignment_and_images_included_in_r²SCAN_eV": -0.02, "reference_sites_in_r²SCAN": [{"neighbours": "6 O at 1.99 to 2.14 Å", "Bader_charge_e": 1.69}]}, {"line": "O 1s", "atom": "O4", "which": "the O whose bonds the defect changes most, or one of several such, which is on or near a site of its own, 2.0 Å from the nearest part of the defect", "neighbours_in_r²SCAN": "2 Ga at 1.81 to 1.91 Å and 1 Mg at 1.97 Å", "Bader_charge_in_r²SCAN_e": -1.36, "against": "the line of O on the same kind of site in the perfect crystal", "shift_eV": {"r²SCAN": -0.77, "HSE06": -0.8, "PBEsol": -0.76}, "shift_from_the_mean_line_of_all_its_sites_eV": {"r²SCAN": -1.0, "HSE06": -1.03, "PBEsol": -0.98}, "agreement_between_methods": "The three methods agree on the sign. They span 0.04 eV, or 5% of their mean size.", "parts_in_r²SCAN_eV": {"initial_state": -0.87, "screening": 0.1}, "alignment_and_images_included_in_r²SCAN_eV": -0.34, "reference_sites_in_r²SCAN": [{"share": 0.33, "neighbours": "4 Ga at 1.87 to 2.08 Å", "Bader_charge_e": -1.31, "shift_from_the_mean_eV": 0.1}, {"share": 0.33, "neighbours": "3 Ga at 1.84 to 1.94 Å", "Bader_charge_e": -1.3, "shift_from_the_mean_eV": 0.12}, {"is_this_atom's": true, "share": 0.33, "neighbours": "3 Ga at 1.84 to 1.94 Å", "Bader_charge_e": -1.3, "shift_from_the_mean_eV": -0.22}]}, {"line": "Ga 2p", "atom": "Ga2", "which": "the Ga whose bonds the defect changes most, or one of several such, which is on or near a site of its own, 1.6 Å from the nearest part of the defect", "neighbours_in_r²SCAN": "3 O at 1.88 to 1.94 Å and 1 Ga at 2.50 Å", "Bader_charge_in_r²SCAN_e": 1.29, "against": "the line of Ga on the same kind of site in the perfect crystal", "shift_eV": {"r²SCAN": -0.67, "HSE06": -0.69, "PBEsol": -0.63}, "shift_from_the_mean_line_of_all_its_sites_eV": {"r²SCAN": -0.62, "HSE06": -0.64, "PBEsol": -0.56}, "agreement_between_methods": "The three methods agree on the sign. They span 0.06 eV, or 9% of their mean size.", "parts_in_r²SCAN_eV": {"initial_state": -0.22, "screening": -0.45}, "alignment_and_images_included_in_r²SCAN_eV": -0.34, "reference_sites_in_r²SCAN": [{"is_this_atom's": true, "share": 0.5, "neighbours": "4 O at 1.84 to 1.87 Å", "Bader_charge_e": 1.91, "shift_from_the_mean_eV": 0.04}, {"share": 0.5, "neighbours": "6 O at 1.94 to 2.08 Å", "Bader_charge_e": 2.0, "shift_from_the_mean_eV": -0.04}]}], "structure_in_r²SCAN": {"shape": "One Mg lies on a 6-fold site of Ga, with 5 O at 1.97 to 2.09 Å. A 3-fold site of O is empty, 2.08 Å from the Mg. Of the host's other atoms, these have drawn together: Ga–Ga from 3.04 to 2.50 Å. The empty site of O is of kind 2 of 3, which has 3 Ga at 1.84 to 1.94 Å in the perfect crystal. The site of Ga that holds Mg is of kind 2 of 2, which has 6 O at 1.94 to 2.07 Å in the perfect crystal.", "largest_force_eV_per_Å": 0.02, "triplet_above_the_closed_shell_at_this_structure_and_k_point_eV": 3.24, "nearest_and_most_shifted_atoms": {"columns": "atom, x, y and z (Å from the defect's middle), Bader charge (e), and initial-state shift (eV; Ga 2p, Mg 2p and O 1s) from its own site in the perfect crystal, or for one of the defect's own atoms from its reference", "rows": ["Mg1 1.022 -0.001 0.184 +1.67 +0.56", "Ga2 -1.944 1.247 -0.465 +1.29 -0.22", "Ga3 -1.947 -1.249 -0.464 +1.29 -0.22", "O4 1.242 1.535 -1.038 -1.36 -0.87", "O5 1.242 -1.538 -1.035 -1.36 -0.87", "O6 2.884 0.001 0.902 -1.36 -0.75", "O7 0.738 1.542 1.564 -1.36 -0.64", "O8 0.738 -1.543 1.567 -1.36 -0.65", "O9 -1.577 -0.004 2.474 -1.31 -0.18", "O10 -1.050 2.900 -0.185 -1.29 -0.42", "O11 -1.050 -2.901 -0.183 -1.29 -0.42", "O12 -2.483 1.508 -2.251 -1.30 -0.51", "O13 -2.483 -1.508 -2.251 -1.30 -0.50", "O14 -3.353 1.516 0.836 -1.31 -0.51", "O15 -3.352 -1.516 0.837 -1.31 -0.50", "O16 -0.227 -0.002 -3.071 -1.31 -0.31"]}, "references": {"Mg_Ga(-1)": "One Mg lies on a 6-fold site of Ga, with 6 O at 1.99 to 2.14 Å. The site of Ga that holds Mg is of kind 2 of 2, which has 6 O at 1.94 to 2.07 Å in the perfect crystal."}, "primitive_cell_Å": ["0.0000 3.0398 0.0000", "-1.3888 0.0000 5.6410", "6.1283 -1.5199 0.0022"], "supercell_matrix": [[-2, -2, -1], [-4, 1, 0], [1, -1, -2]], "nearest_image_Å": 12.6}, "run_times": ["r²SCAN relaxation in VASP, with core levels and a triplet's single point, 2 runs (169 to 170 atoms): 1,766 to 1,881 s each on 16 vCPUs (Intel Xeon).", "r²SCAN relaxation of the perfect cell in VASP, with core levels (170 atoms): 1,010 s on 16 vCPUs (AMD EPYC).", "r²SCAN single point in VASP, and its Bader charges in critic2, 3 runs (169 to 170 atoms): 614 to 828 s each on 16 vCPUs (AMD EPYC).", "r²SCAN single points without a core hole and with each, in VASP, from a semilocal warm-up, 4 runs (169 to 170 atoms): 1,488 to 2,215 s each on 16 vCPUs (AMD EPYC).", "HSE06 single point without a core hole, in VASP, from a semilocal warm-up, 3 runs (169 to 170 atoms): 2,408 to 3,511 s each on 16 vCPUs (AMD EPYC, Intel Xeon).", "HSE06 single point with a core hole, in VASP, from a semilocal warm-up, 9 runs (169 to 170 atoms): 2,048 to 3,064 s each on 16 vCPUs (AMD EPYC, Intel Xeon).", "PBEsol single points without a core hole and with each, in VASP, from a semilocal warm-up, 4 runs (169 to 170 atoms): 679 to 989 s each on 16 vCPUs (AMD EPYC, Intel Xeon).", "PBEsol single point without a core hole, in VASP, from a semilocal warm-up (170 atoms): 371 s on 16 vCPUs (AMD EPYC)."]}